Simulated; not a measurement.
{"formula": "Sr2Mn3Bi2O2", "space_group": "I4/mmm", "property": "electric field gradients and quadrupole couplings", "method": {"name": "r²SCAN", "program": "dft", "known_error": "In our tests on 74 crystals, none a known magnet or with a U, 83 quadrupole couplings lay typically 10% from the measured ones, but small ones can be far off, and in four salts with nearly degenerate d orbitals Fe's Mössbauer splittings were mostly 1.6 to 3 times too large."}, "notes": ["The gradients are for atoms at rest. Vzz is the tensor's principal value of largest size. A coupling is the size of eQVzz/h, for the isotope's tabulated quadrupole moment Q (Stone, IAEA, INDC(NDS)-0833, 2021, and for Bi arXiv:2503.19488). A site's number counts its element's sites in the structure's order. The gradients are calculated with harder PAW data than usual, which can change the gradients at elements other than Bi by about a tenth.", "Spin–orbit coupling is left out, which can move the gradients at and beside Bi. In our tests it moved some heavy elements' by next to nothing, and Bi's in Bi₂Se₃ by over half.", "The remaining notes are on the crystal's structure and ground state.", "r²SCAN can give a metal moments that are too large, or that the real one lacks, and can choose the wrong order.", "r²SCAN's large moments on Mn made several metals' volumes over 5% too large in our tests."], "caution": "The crystal's structure or ground state is in some doubt; see the notes after the results.", "structure": {"cell": {"a": 4.264, "c": 20.61}, "sites": [["Sr", "4e", 0, 0, 0.4226], ["Mn", "2a", 0, 0, 0], ["Mn", "4d", 0, 0.5, 0.25], ["Bi", "4e", 0, 0, 0.1623], ["O", "4c", 0, 0.5, 0]], "relaxed_in": "r²SCAN", "starting_structure": "a calculated one from the Materials Project"}, "values": {"sites": {"Sr": {"Vzz_1e21_V_per_m2": 1.93, "asymmetry": 0.15, "isotope": "87Sr", "quadrupole_coupling_size_MHz": 14.2, "highest_NQR_line_MHz": 2.37}, "Mn1": {"Vzz_1e21_V_per_m2": 10.9, "asymmetry": 0.02, "isotope": "55Mn", "quadrupole_coupling_size_MHz": 87.3, "highest_NQR_line_MHz": 26.2}, "Mn2": {"Vzz_1e21_V_per_m2": 0.38, "asymmetry": 0.61, "isotope": "55Mn", "quadrupole_coupling_size_MHz": 3.03, "highest_NQR_line_MHz": 0.854}, "Bi": {"Vzz_1e21_V_per_m2": 6.24, "asymmetry": 0.22, "Vzz_axis": "along c", "isotope": "209Bi", "quadrupole_coupling_size_MHz": 63.6, "highest_NQR_line_MHz": 10.6}, "O": {"Vzz_1e21_V_per_m2": 3.76, "asymmetry": 0.53, "isotope": "17O", "quadrupole_coupling_size_MHz": 2.33, "highest_NQR_line_MHz": 0.666}}}, "ground_state": {"method": "r²SCAN", "program": "dft", "energy_above_hull_meV_per_atom": 4, "magnetic_order": "antiferromagnetic"}, "notes_on_the_results": {"notes": ["By Löwdin's projections, Bi's p orbital along the axis of Vzz holds 1.41 electrons, and the two across it 1.39 each on average. These counts move charge from anions to cations, so they compare only between sites with like neighbours, and to about 0.03 electron. In our tests an imbalance of under 0.2 electron followed the gradient poorly.", "At Sr, Mn1, Mn2 and O, a coarser mesh of k-points may change the gradient by up to a quarter, or by 0.04 × 10²¹ V/m² where it is small.", "The gradients are those of the magnetic state, whose order, uneven filling of the orbitals or slight distortion can give a site a gradient or an asymmetry that the structure's symmetry forbids. Where it makes a site's atoms differ, the largest is given. Vzz runs from +3.61 to +3.76 at O. An NQR line leaves out the hyperfine field of that order, which would split it.", "The remaining notes are on the crystal's structure and ground state.", "In its magnetic order, a distortion strains the crystal by up to 0.3%, which is averaged out in the structure that is given.", "The ground state's bands, in r²SCAN, touch or overlap only slightly, and that functional can close a real gap."]}, "run_times": {"this_property": ["r²SCAN single point with electric field gradients, 2 runs (18 atoms, spin-polarised, 800 eV cutoff): 80 s (252 k-points) and 2.9 min (484 k-points) on 16 vCPUs (AMD EPYC).", "r²SCAN single point (18 atoms, 252 k-points, spin-polarised): 35 s on 16 vCPUs (AMD EPYC).", "Together these used 77 vCPU-minutes."]}}